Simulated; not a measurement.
{"formula": "Y0.762Hf0.238NiAl", "space_group": "P-62m", "property": "random alloy", "of": {"alloy": "Y1-xHfxNiAl", "x": 0.238}, "method": {"name": "r²SCAN on a special quasirandom cell of 63 atoms, at 0 K and without the entropy of mixing", "program": "The DFT code, and icet 4.0 for the arrangement", "known_error": "We have no test on such alloys, and in our tests on eight alloys of two metals, the mixing energy missed the measured or fitted one by 17 meV per atom on average, and by 48 in Cu–Au."}, "notes": ["Neither end member was found to have moments, and the cell was calculated without spin.", "The distances are means over each shared site's 11 nearest atoms."], "values": {"mixing_energy_meV_per_atom": 14.6, "interaction_parameter_eV_per_shared_site": 0.241, "formation_energy_eV_per_atom": -0.595, "density_g_per_cm3": 6.24, "volume_Å3_per_atom": 17.37, "volume_above_vegards_law_percent": -0.2, "mean_nearest_neighbour_distances_Å": {"Y–Ni": 2.85, "Y–Al": 3.12, "Hf–Ni": 2.74, "Hf–Al": 3.05}}, "structure": {"cell": {"a": 6.995, "c": 3.69}, "sites": [[{"Y": 0.762, "Hf": 0.238}, "3f", 0.4169, 0, 0], ["Ni", "1a", 0, 0, 0], ["Ni", "2d", "1/3", "2/3", 0.5], ["Al", "3g", 0.7615, 0, 0.5]], "relaxed_in": "r²SCAN", "starting_structure": "one between the relaxed YNiAl and HfNiAl, both begun in the structure of YNiAl, which is a calculated one from the Materials Project"}, "ground_state": {"method": "r²SCAN", "program": "dft", "energy_above_hull_meV_per_atom": 21}, "notes_on_the_results": {"notes": ["Among measured and predicted phases the hull is of YNiAl (Pnma) and HfNiAl (P-62m), and lies 6 meV per atom below the end members in this structure, from which the mixing energy is taken.", "The mixing energy takes the end members on the cell's own k-points, and would be 15.2 meV per atom with them on their usual meshes. In our tests on small cells of metals, the k-points left errors of up to 4 meV per atom in the mixing energy.", "The structure is the supercell's average, in YNiAl's symmetry, and the atoms lie up to 0.23 Å from its sites. A learned potential took the relaxation's first steps, and DFT finished it.", "The formation energy is relative to hcp Y (ferromagnetic in r²SCAN, unlike the real metal; the moments lower that metal by about 40 meV per Y atom), hcp Hf, ferromagnetic fcc Ni and fcc Al."]}, "run_times": {"this_property": ["r²SCAN single point, 5 runs (9 atoms): from 13 s (96 k-points, spin-polarised) to 31 s (637 k-points) on 4 vCPUs (Intel Xeon), summing to 93 s.", "r²SCAN relaxation, 2 runs (9 atoms, 5 steps): 35 s (637 k-points) and 37 s (270 k-points) on 4 vCPUs (Intel Xeon).", "r²SCAN single point with band energies (9 atoms, 360 k-points, bands at 144 k-points): 32 s on 4 vCPUs (Intel Xeon Platinum 8488C).", "The learned potential PET-OMat, first guess at the structure, which DFT may not use (9 atoms): 14 s on 4 vCPUs (AMD EPYC).", "r²SCAN single point, 10 runs: from 10 s (9 atoms, 250 k-points, light settings) to 37 s (18 atoms, 5×5×5 k-mesh, spin-polarised, light settings) on 4 vCPUs (AMD EPYC), summing to 3.4 min.", "r²SCAN single point, 5 runs: from 18 s (9 atoms, 560 k-points) to 3.8 min (63 atoms, 80 k-points) on 16 vCPUs (AMD EPYC), summing to 5.5 min.", "r²SCAN relaxation (9 atoms, 396 k-points, 5 steps): 25 s on 4 vCPUs (AMD EPYC).", "r²SCAN relaxation, 2 runs: 15 s (9 atoms, 960 k-points, 5 steps) and 3.0 min (63 atoms, 45 k-points, 4 steps) on 16 vCPUs (AMD EPYC).", "r²SCAN single point with band energies (9 atoms, 432 k-points, bands at 158 k-points): 13 s on 16 vCPUs (AMD EPYC).", "The learned potential PET-MAD, relaxations of the shaken end members, with the choice of their supercell (63 atoms): 32 s on 4 vCPUs (Intel Xeon).", "icet and the learned potential PET-MAD, search for a special quasirandom structure, and its relaxation to start DFT from (63 atoms): 52 s on 4 vCPUs (Intel Xeon).", "Together these used 3.0 vCPU-hours.", "Its runs, timed or not, include those on its pure end members."]}}